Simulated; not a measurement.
{"formula": "NaIO2F2", "space_group": "Cmcm", "property": "band gap's change with temperature", "method": {"name": "the non-adiabatic theory of Allen, Heine and Cardona, with r²SCAN's electrons and harmonic phonons from displaced atoms in a supercell", "program": "VASP 6.6.1, with our DFT code for the Born charges and the electronic permittivity; UPET 0.3.1 for the learned potentials; phonopy 4.13.0 to test the phonons; and our own scripts for the force constants, the longest polar waves and Fröhlich's estimate", "known_error": "In our tests on tetrahedral group IV, III–V and II–VI semiconductors, 12 slopes near 300 K were typically 12% off measurement, mostly too gentle, and 15 zero-point shifts 40% off (most against the values in Miglio et al., arXiv:2011.12765), mostly too large in size, but other crystals may err far more: in LiH the method missed nearly all of the gap's measured fall from 0 to 300 K."}, "notes": ["The phonons were calculated in one supercell, of 96 atoms and with one wave vector for its electrons, and interpolated to a mesh of 16×16×10, with a correction for longer polar waves.", "A broadening of the levels by 20 meV leaves the polar phonons' part of the slope unsure by about 20%, and usually too steep.", "With I, spin–orbit coupling can change an edge and its shift.", "Each shift, and each change of the cell, is from the static crystal, whose atoms are at rest. A band edge's shift is positive upward in energy. The edges' wave vectors are the ground state's, and a real or warm crystal may order its valleys otherwise. Excitons, spin–orbit coupling and the phonons' anharmonicity are left out.", "Fröhlich's binding, αħω, is what the field of the polar phonons alone would give a carrier at its band edge, and is only for comparison. Its mass is the square of the mean of √m over directions and over the edge's bands, a polar phonon's energy from the edge.", "A band edge's k is in the reciprocal vectors of the cell that is given.", "The remaining notes are on the crystal's structure and ground state.", "The gap of a halide in r²SCAN is typically 25 to 35% too narrow, by our tests."], "caution": "Some of these results are doubtful; see the notes after them.", "values": {"slope_at_300_K_meV_per_K": null, "zero_point_shift_meV": null, "shift_at_300_K_meV": null}, "structure": {"cell": {"a": 6.965, "b": 7.29, "c": 7.343}, "sites": [["Na", "4a", 0, 0, 0], ["I", "4c", 0, 0.464, 0.25], ["O", "8f", 0, 0.3112, 0.0606], ["F", "8g", 0.2073, 0.9642, 0.25]], "relaxed_in": "r²SCAN", "starting_structure": "a measured one from the Crystallography Open Database"}, "ground_state": {"method": "r²SCAN", "program": "our DFT code", "energy_above_hull_meV_per_atom": 0, "band_gap_eV": 4.98, "band_gap_with_spin_orbit_eV": 4.9, "magnetic_order": "none"}, "notes_on_the_results": {"notes": ["No value is given.", "In r²SCAN a phonon branch is imaginary or nearly so between the wave vectors that were calculated.", "Either the crystal is close to a distortion or the interpolation fails, and harmonic averages can't be trusted.", "The run's numbers follow all the same, and may be far off.", "At a fixed lattice, zero-point motion moves the valence edge (at a point near k = (0.55, 0.41, 0.37)) by +462 meV and the conduction edge (at a point near k = (0.52, 0.23, 0)) by −657, and so the gap by −1119.", "At 300 K these are +645, −941 and −1586 meV.", "For comparison, the long-range field of polar phonons alone would bind a hole by 409 meV (α = 9.4, with ⟨√m⟩² = 4.5 electron masses), and an electron by 314 meV (α = 7.4, with ⟨√m⟩² = 2.8 electron masses).", "That is Fröhlich's αħω, with ε∞ = 2.6, ε₀ = 7.4 and a mean polar phonon of 43 meV.", "The phonons' mean energy is 36 meV.", "The atoms' root mean square displacements along one axis at 0 and 300 K are, in pm: O 6.9 and 14.6; F 7.6 and 17.6; Na 6.9 and 14.4; I 3.9 and 11.9.", "The crystal distorts, or has imaginary modes at rest or under a slight strain, in the learned potential PET-OMAD, which relaxes the structure in place of DFT.", "The thermal expansion is left out, since in the learned potential PET-MAD, which relaxes the structure in place of DFT, the crystal's phonons, averaged over its pulls and pushes, have an imaginary mode of 48i cm⁻¹.", "It may be unstable, or turn so under a slight strain, but a potential can also invent such a mode.", "Without the expansion there are no totals.", "At a fixed lattice, the gap changes by −2.655 meV/K near 300 K.", "None of these shifts is settled.", "Halving that mesh moves the shifts at 0 and 300 K by 19 and 19 meV, and the slope by 0.02 meV/K.", "A hole couples so strongly that it may well trap itself, which this theory leaves out.", "An electron couples so strongly that it may well trap itself, which this theory leaves out.", "The valence edge's shift was taken 0.08 Å⁻¹ from it, at the nearest point that the sums' meshes hold, which makes it less sure.", "Some phonons come out imaginary or next to zero from the interpolation, and the imaginary ones are left out.", "In a first supercell, of 48 atoms, a phonon branch came out imaginary or nearly so between the calculated wave vectors, so the run was repeated in one of 96 atoms, whose result this is.", "In the first supercell the gap's shifts at a fixed lattice, at 0 and 300 K, were −1105 and −1518 meV, with a slope of −2.460 meV/K, and may be far off.", "In VASP's runs for the vibrations, the gap between the wave vectors of the ground state's edges is 4.97 eV before any shift."]}, "run_times": {"this_property": ["Our DFT code, r²SCAN single point (12 atoms, 75 k-points): 9 s on 4 vCPUs (AMD EPYC).", "Our DFT code, r²SCAN DFPT permittivity and Born charges with their ground state (12 atoms, 75 k-points, further k-points of its own for the field's response): 9 s on 16 vCPUs (AMD EPYC).", "The learned potential PET-OMAD, relaxation, and quasi-harmonic phonons in supercells (12-atom unit cell): 97 s on 4 vCPUs (Intel Xeon).", "The learned potential PET-MAD, relaxation, and quasi-harmonic phonons in supercells (12-atom unit cell): 2.6 min on 4 vCPUs (AMD EPYC)."]}}